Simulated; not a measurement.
{"formula": "Ba4RhO6", "space_group": "I4/mmm", "property": "magnetic ground state among collinear orders", "method": {"name": "r²SCAN", "program": "dft", "known_error": "On oxides and halides that come out as metals without a U in our tests, it told rightly whether a magnet has a net moment or is an antiferromagnet in 25 of 44, and gave moments to 32 of 38 that have no magnetic order. Its competing phases and elements may have used any of our builds. Put on one zero, their energies agreed within 0.13 meV per atom in nine of ten, but about one magnetic run in fifty ended in another state."}, "notes": ["The moments are spins alone, and a site's is that within a sphere whose radius is about 0.4 of its atom's shortest bond. That holds only a third to three quarters of a 4d or 5d ion's spin.", "A label such as O1 counts that element's sites, in the structure's order.", "Without a U, r²SCAN can turn an insulating oxide or halide with moments into a metal.", "r²SCAN can give a metal moments that are too large, or that the real one lacks, and can choose the wrong order."], "caution": "Some of these results are doubtful; see the notes after them.", "structure": {"cell": {"a": 3.984, "c": 24.274}, "sites": [["Ba", "4e", 0, 0, 0.1941], ["Ba", "4e", 0, 0, 0.4203], ["Rh", "2a", 0, 0, 0], ["O", "4c", 0, 0.5, 0], ["O", "4e", 0, 0, 0.0847], ["O", "4e", 0, 0, 0.3051]], "relaxed_in": "r²SCAN", "starting_structure": "a calculated one, made by putting other elements into a structure from the Materials Project or the Crystallography Open Database and relaxing it with the learned potential PET-OMat"}, "values": {"magnetic_order": "ferromagnetic", "kind_of_order_is_decided_in_this_method": false, "net_moment_μB_per_formula_unit": 1.07, "magnetisation_T": 0.065, "site_moments_μB": {"Rh": 0.54, "O1": 0.16}, "spin_polarisation_at_fermi_level_percent": -83, "list_of_orders": [{"order": "parallel spins", "energy_meV_per_magnetic_atom": 0}, {"order": "spins opposed in none of the Rh–Rh pairs at 3.98 Å and all at 12.46 Å", "energy_meV_per_magnetic_atom": 0.0}, {"order": "spins opposed in half of the Rh–Rh pairs at 3.98 Å and half at 12.46 Å (0.3 μB on Rh)", "energy_meV_per_magnetic_atom": 20}, {"order": "no moments", "energy_meV_per_magnetic_atom": 44}]}, "ground_state": {"method": "r²SCAN", "program": "dft", "energy_above_hull_meV_per_atom": 15}, "notes_on_the_results": {"notes": ["By their coarse meshes of k-points, the list's energies can be several meV off.", "The polarisation is averaged over about 0.1 eV, and is negative since it favours the minority spin.", "The crystal lies 15 meV per atom above another structure of this formula, one built by analogy with a form of Sr₄RhO₆, in space group R-3c.", "The magnetic order is undecided, since the lowest states are too close to rank with confidence. One of them has opposed spins and no net moment, and the values are for another. The pairs that O bridges at over 140° are Rh–O–Rh at 3.98 Å (180°).", "This is the lowest state found from eight collinear starts. The list's distances and energies, per Rh, are from rougher runs with fewer k-points, on the structure relaxed from parallel spins. With the full k-points, and relaxed only where that promised a gain, the best other state lies within 0.1 meV per Rh of it.", "The ground state leaves out spin–orbit coupling, which is strong on Rh, and can change or remove the moments, and with them the order and any gap."]}}